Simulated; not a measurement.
{"formula": "Ba4SrAu2O8", "space_group": "I4/mmm", "property": "dielectric response", "method": {"name": "r²SCAN perturbation theory, at 0 K", "program": "dft", "known_error": "In our tests against measurements, in r²SCAN, electronic permittivities under 5, in transition metals' compounds, were typically 10% off (4 crystals), and static ones from 20 to 40 were 16% off (20, mostly measured at room temperature)."}, "notes": ["The indices and the reflectance, at normal incidence, hold well below the gap and above the vibrations, and the polarisability is by Clausius and Mossotti's relation. A single permittivity is a mean over directions, and the single index and the reflectance follow from the mean electronic permittivity. The principal indices are listed lowest first, and the birefringence is their spread.", "Tensors have x along a and y in the plane of a and b, and a Born tensor is that of the atom at its site's listed position, with a row for each direction of the field.", "The listed frequencies are harmonic, at Γ and transverse, with each degenerate set given once. Stability away from Γ wasn't calculated.", "The values leave out spin–orbit coupling.", "The remaining notes are on the crystal's structure and ground state.", "In our tests on compounds of Rh, Ir, Pd, Pt or Au with oxygen or a halogen, the gap in r²SCAN was typically 30 to 50% narrower than HSE06's, which may itself be too wide."], "caution": "Some of these results are doubtful; see the notes after them.", "values": {"static_permittivity": 22.2, "electronic_permittivity": 4.45, "ionic_permittivity": 17.8, "refractive_index": 2.11, "principal_refractive_indices": [2.008, 2.16, 2.16], "birefringence": 0.152, "reflectance_below_the_gap": 0.127, "electronic_polarisability_Å3_per_formula_unit": 32.7, "static_permittivity_tensor": [[22.4, 0, 0], [0, 22.4, 0], [0, 0, 22.0]], "electronic_permittivity_tensor": [[4.67, 0, 0], [0, 4.67, 0], [0, 0, 4.03]], "born_charges_e": [{"site": "Ba", "mean": 2.78, "tensor": [[2.6, -1.05, 0], [-1.05, 2.6, 0], [0, 0, 3.15]]}, {"site": "Sr", "mean": 3.15, "tensor": [[3.48, 0, 0], [0, 3.48, 0], [0, 0, 2.51]]}, {"site": "Au", "mean": 1.32, "tensor": [[2.16, 0, 0], [0, 2.16, 0], [0, 0, -0.36]]}, {"site": "O", "mean": -2.12, "tensor": [[-1.85, 0, 0], [0, -2.7, -0.14], [0, -0.1, -1.8]]}], "infrared_active_frequencies_cm-1": [48, 61, 102, 129, 143, 271, 322, 334, 475, 501], "permittivity_that_each_adds": [2.84, 6.51, 1.75, 2.27, 1.14, 1.39, 0.86, 0.07, 0.95, 0.0], "other_optical_frequencies_cm-1": [66, 71, 77, 90, 100, 119, 126, 141, 224, 244, 247, 273, 316, 318, 320, 335, 430, 468, 472, 507, 549], "highest_polar_longitudinal_frequency_cm-1": 563}, "structure": {"cell": {"a": 8.555, "c": 6.987}, "sites": [["Ba", "8h", 0.2773, 0.2773, 0], ["Sr", "2a", 0, 0, 0], ["Au", "4d", 0, 0.5, 0.25], ["O", "16n", 0, 0.2614, 0.231]], "relaxed_in": "r²SCAN", "starting_structure": "a calculated one, made by putting other elements into a structure from the Materials Project or the Crystallography Open Database and relaxing it with the learned potential PET-OMat"}, "ground_state": {"method": "r²SCAN", "program": "dft", "energy_above_hull_meV_per_atom": 37, "magnetic_order": "none"}, "notes_on_the_results": {"notes": ["The k-mesh may be coarse for the vibrations. It wasn't refined further, since a small error in their forces would change the static permittivity by under 4%.", "Of the 17.8 that the ions add to the mean permittivity, 6.51 comes from the vibration at 61 cm⁻¹ (kinetic energy 50% Sr, 31% Ba and 16% Au), 2.84 from that at 48 cm⁻¹ (92% Sr) and 2.27 from that at 129 cm⁻¹ (57% Ba and 30% Au). The polar vibrations' mean frequency, weighted by what each adds and taken over inverse squares, is 72 cm⁻¹.", "The lowest optical vibration's kinetic energy is 92% Sr, and the highest one's 100% O.", "The structure's symmetry forbids piezoelectricity."]}, "run_times": {"this_property": ["r²SCAN DFPT Γ-point phonons, permittivity and Born charges with their ground state (15 atoms, 4×4×4 k-mesh, further k-points of its own for the field's response): 70 s on 16 vCPUs (Intel Xeon)."]}}